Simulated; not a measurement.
{"formula": "Fe2MnAl", "space_group": "P4/mmm", "property": "electric field gradients and quadrupole couplings", "method": {"name": "r²SCAN", "program": "dft", "known_error": "In our tests on 74 crystals, none a known magnet or with a U, 83 quadrupole couplings lay typically 10% from the measured ones, but small ones can be far off, and in four salts with nearly degenerate d orbitals Fe's Mössbauer splittings were mostly 1.6 to 3 times too large."}, "notes": ["The gradients are for atoms at rest. Vzz is the tensor's principal value of largest size. A coupling is the size of eQVzz/h, for the isotope's tabulated quadrupole moment Q (Stone, IAEA, INDC(NDS)-0833, 2021).", "The gradients are those of the magnetic state, whose order, uneven filling of the orbitals or slight distortion can give a site a gradient or an asymmetry that the structure's symmetry forbids. Where it makes a site's atoms differ, the largest is given. An NQR line leaves out the hyperfine field of that order, which would split it.", "The remaining notes are on the crystal's structure and ground state.", "r²SCAN puts the magnetic metals Cr, Fe and Co too low in energy beside many of their compounds, so one that has been made can seem unstable, most of all where that element is among its competing phases.", "r²SCAN can give a metal moments that are too large, or that the real one lacks, and can choose the wrong order."], "caution": "Some of these results are doubtful; see the notes after them.", "values": {"sites": {"Fe": {"Vzz_1e21_V_per_m2": -3.87, "asymmetry": 0.53}, "Mn": {"Vzz_1e21_V_per_m2": -5.96, "asymmetry": 0.0, "isotope": "55Mn", "quadrupole_coupling_size_MHz": 47.5, "highest_NQR_line_MHz": 14.3}, "Al": {"Vzz_1e21_V_per_m2": -0.17, "asymmetry": 0.0, "Vzz_axis": "along c", "isotope": "27Al", "quadrupole_coupling_size_MHz": 0.588, "highest_NQR_line_MHz": 0.176}}}, "structure": {"cell": {"a": 3.583, "c": 3.929}, "sites": [["Fe", "2e", 0, 0.5, 0.5], ["Mn", "1a", 0, 0, 0], ["Al", "1c", 0.5, 0.5, 0]], "relaxed_in": "r²SCAN", "starting_structure": "a calculated one from the Open Quantum Materials Database"}, "ground_state": {"method": "r²SCAN", "program": "dft", "energy_above_hull_meV_per_atom": 37, "magnetic_order": "ferromagnetic"}, "notes_on_the_results": {"notes": ["By Löwdin's projections, Al's p orbital along the axis of Vzz holds 0.96 electrons, and the two across it 0.88 each on average. These counts move charge from anions to cations, so they compare only between sites with like neighbours, and to about 0.03 electron. In our tests an imbalance of under 0.2 electron followed the gradient poorly.", "At Fe and Mn, a coarser mesh of k-points may change the gradient by up to a quarter, or by 0.04 × 10²¹ V/m² where it is small.", "The remaining notes are on the crystal's structure and ground state.", "Another structure of this formula, one from the Materials Project in space group F-43m, lies 23 meV per atom below the crystal."]}, "run_times": {"this_property": ["r²SCAN single point with electric field gradients, 2 runs (4 atoms, spin-polarised): 28 s (7,680 k-points) and 64 s (19,360 k-points) on 16 vCPUs (AMD EPYC).", "r²SCAN single point (4 atoms, 4,056 k-points, spin-polarised): 56 s on 4 vCPUs (AMD EPYC).", "Together these used 28 vCPU-minutes."]}}